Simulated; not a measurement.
{"formula": "Mg3Si2O5(OH)4", "space_group": "P6_3cm", "property": "band gap", "method": {"name": "HSE06, without phonons or spin–orbit coupling, but for the values that name the coupling", "program": "dft"}, "values": {"band_gap_eV": 6.28, "gap_type": "direct", "valence_top_at": "Γ", "conduction_bottom_at": "Γ", "least_direct_gap_eV": 6.28, "band_gap_with_spin_orbit_eV": 6.27}, "structure": {"cell": {"a": 5.302, "c": 14.436}, "sites": [["Mg", "6c", 0.3316, 0, 0], ["H", "2a", 0, 0, 0.1445], ["H", "6c", 0.3471, 0, 0.3665], ["Si", "4b", "1/3", "2/3", 0.1918], ["O", "2a", 0, 0, 0.0781], ["O", "4b", "1/3", "2/3", 0.0814], ["O", "6c", 0.3344, 0, 0.4329], ["O", "6c", 0.4889, 0, 0.2336]], "relaxed_in": "r²SCAN+rVV10", "starting_structure": "a measured one from the Crystallography Open Database"}, "ground_state": {"method": "r²SCAN+rVV10", "program": "dft", "energy_above_hull_meV_per_atom": 0, "band_gap_eV": 4.98, "magnetic_order": "none"}, "notes_on_the_results": {"notes": ["The gap with spin–orbit coupling is HSE06's, less the 0.01 eV that the coupling takes from the gap in r²SCAN on this structure."], "on_the_method": {"known_error": "In our tests on 19 crystals other than halides to which it gave over 6 eV, HSE06 missed the measured gap, mostly an edge of absorption, by 0.65 eV on average, and was usually too narrow."}}, "run_times": {"this_property": ["HSE06 single point with band energies (36 atoms, 32 k-points, bands at 2 k-points): 42 s on 16 vCPUs (AMD EPYC).", "r²SCAN single point (36 atoms, 50 k-points): 19 s on 4 vCPUs (AMD EPYC).", "r²SCAN single point (36 atoms, 147 k-points): 7 s on 16 vCPUs (AMD EPYC).", "r²SCAN single point with band energies (36 atoms, 50 k-points, bands at 38 k-points): 15 s on 16 vCPUs (AMD EPYC).", "r²SCAN single point with band energies (36 atoms, 50 k-points, bands at 3 k-points): 19 s on 4 vCPUs (AMD EPYC).", "r²SCAN+SOC single point with band energies (36 atoms, 50 k-points, with a search for the band edges over many further k-points): 65 s on 16 vCPUs (AMD EPYC).", "Together these used 37 vCPU-minutes.", "Of these, the runs added for a study of the band edges with spin–orbit coupling (methods run: r²SCAN, r²SCAN+SOC) used 26 vCPU-minutes.", "A calculation may also rest on runs that weren't added for it."]}}